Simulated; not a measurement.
{"formula": "V2Fe3Zn", "space_group": "P4/mmm", "property": "plasma frequency and Fermi velocity", "method": {"name": "r²SCAN", "program": "The DFT code and BoltzTraP2 26.3.1", "known_error": "In our tests on 28 metals, its plasma frequencies missed the measured ones by 13% in the median and were mostly too high, most of all in the magnets Fe and FeSn, at 1.7 and 2.6 times the measured."}, "notes": ["BoltzTraP2 interpolated the bands from 364 irreducible k-points. The sums over the Fermi surface are at 300 K, without spin–orbit coupling. The plasma frequency is Drude's, unscreened. All electrons are taken to have one mean free path λ, which isn't calculated. Correlations that make electrons heavier are left out.", "These are the figures of the magnetic order that is given, and can change much with that order.", "The remaining notes are on the crystal's structure and ground state.", "r²SCAN puts the magnetic metals Cr, Fe and Co too low in energy beside many of their compounds, so one that has been made can seem unstable, most of all where that element is among its competing phases.", "r²SCAN can give a metal moments that are too large, or that the real one lacks, and can choose the wrong order."], "values": {"plasma_frequency_eV": 2.89, "rms_fermi_velocity_1e5_m_per_s": 2.54, "resistivity_times_mean_free_path_1e-16_ohm_m2": 16.7, "lowest_plasma_frequency_eV": 1.65, "highest_plasma_frequency_eV": 3.34, "resistivity_times_mean_free_path_along_best_axis_1e-16_ohm_m2": 12.9, "resistivity_times_mean_free_path_along_worst_axis_1e-16_ohm_m2": 41.4}, "structure": {"cell": {"a": 2.98, "c": 8.419}, "sites": [["V", "2g", 0, 0, 0.1729], ["Fe", "1c", 0.5, 0.5, 0], ["Fe", "2h", 0.5, 0.5, 0.3274], ["Zn", "1b", 0, 0, 0.5]], "relaxed_in": "r²SCAN", "starting_structure": "a calculated one from the Alexandria database"}, "ground_state": {"method": "r²SCAN", "program": "dft", "energy_above_hull_meV_per_atom": 113, "magnetic_order": "antiferromagnetic"}, "notes_on_the_results": {"notes": ["The plasma frequency is 3.34 eV in the ab plane and 1.65 along c, with a root mean square of 2.89. On their own k-mesh, these sums have 0.62 states per eV and atom at the Fermi level.", "The resistivity times λ is 12.9 × 10⁻¹⁶ Ω m² in the ab plane and 41.4 along c, with a harmonic mean of 16.7."]}, "run_times": {"this_property": ["r²SCAN single point with band energies, 5 runs (12 atoms, 576 k-points, spin-polarised): from 17 s (bands at 63 k-points) to 33 s (bands at 364 k-points) on 16 vCPUs (AMD EPYC), summing to 2.1 min.", "BoltzTraP2, band interpolation and Boltzmann transport, 3 runs (12 atoms): from 4 s (18 bands, 63 irreducible k-points) to 6 s (20 bands, 364 irreducible k-points) on 4 vCPUs (AMD EPYC), summing to 14 s.", "Together these used 35 vCPU-minutes."]}}